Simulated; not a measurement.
{"formula": "Mg2Pd3In", "space_group": "P-3m1", "property": "relaxed structure and formation energy", "method": {"name": "r²SCAN", "program": "dft", "known_error": "On alloys and other crystals with few anions or none in our tests, it missed measured formation enthalpies by 0.05 eV per atom and volumes by 1.5% on average. Its competing phases and elements may have used any of our builds. Put on one zero, their energies agreed within 0.13 meV per atom in nine of ten, but about one magnetic run in fifty ended in another state."}, "notes": ["A learned potential took the relaxation's first steps, and DFT finished it. No distortion of lower symmetry was looked for, except any that an order of spins or orbitals brings, so the crystal may be unstable against one.", "The hull is built from a list of measured and predicted phases of these elements, in the same method. Most of those were relaxed by a learned potential and then loosely by DFT, which in a few left the potential's cell as it was.", "In our tests the cohesive energies of 22 transition metals missed by 0.4 eV per atom on average, and a compound carries its elements' errors in proportion.", "The states at the Fermi level are averaged over about 0.1 eV.", "A label such as Pd1 counts that element's sites, in the structure's order.", "The formation energy is relative to hcp Mg, fcc Pd (ferromagnetic in r²SCAN, unlike the real metal; the moments lower that metal by about 10 meV per Pd atom) and tetragonal In.", "Our list of phases has no other structure of this formula, so none was compared."], "structure": {"cell": {"a": 4.522, "c": 5.526}, "sites": [["Mg", "2d", "1/3", "2/3", 0.1646], ["Pd", "1a", 0, 0, 0], ["Pd", "2d", "1/3", "2/3", 0.6719], ["In", "1b", 0, 0, 0.5]], "relaxed_in": "r²SCAN", "before_relaxation": {"source": "a calculated one from the Alexandria database", "space_group": "P-3m1", "cell": {"a": 4.55, "c": 5.596}, "sites": [["Mg", "2d", "1/3", "2/3", 0.1657], ["Pd", "1a", 0, 0, 0], ["Pd", "2d", "1/3", "2/3", 0.6757], ["In", "1b", 0, 0, 0.5]]}}, "values": {"formation_energy_eV_per_atom": -0.71, "energy_above_hull_meV_per_atom": 0, "cohesive_energy_eV_per_atom": 3.73, "band_gap_eV": 0.0, "states_at_fermi_level_per_eV_per_atom": 0.36, "unenhanced_sommerfeld_coefficient_mJ_per_K2_per_mol_of_atoms": 0.85, "density_g_per_cm3": 8.19, "volume_Å3_per_atom": 16.31, "magnetic_order": "none", "dimensions_of_bonding": 3, "is_polar": false, "nearest_neighbours_Å": {"Mg–Pd": 2.72, "Pd–In": 2.76}, "neighbours": {"Mg": "8 Pd (1 at 2.72, 6 at 2.76 and 1 at 2.80 Å), 3 Mg at 3.18 Å and 3 In at 3.20 Å", "Pd1": "2 In at 2.76 Å, 6 Mg at 2.76 Å and 6 Pd at 3.18 Å", "Pd2": "5 Mg (1 at 2.72, 3 at 2.76 and 1 at 2.80 Å), 3 In at 2.78 Å and 6 Pd (3 at 3.18 and 3 at 3.23 Å)", "In": "8 Pd (2 at 2.76 and 6 at 2.78 Å) and 6 Mg at 3.20 Å"}, "lowest_mixture_of_other_formulas": [{"formula": "MgPd2In", "space_group": "Fm-3m", "share_of_atoms": 0.667, "formation_energy_eV_per_atom": -0.702, "structure_is_from": "the Materials Project"}, {"formula": "MgPd", "space_group": "Pm-3m", "share_of_atoms": 0.333, "formation_energy_eV_per_atom": -0.717, "structure_is_from": "the Materials Project"}], "energy_above_that_mixture_meV_per_atom": -3}, "notes_on_the_results": {"notes": ["The relaxed crystal is itself among the listed phases, one from OQMD.", "No lower state came from starting with parallel spins."]}, "run_times": {"relaxation_and_ground_state": ["The learned potential PET-MAD, first guess at the structure, which DFT may not use (6 atoms): 15 s on 4 vCPUs (AMD EPYC).", "r²SCAN single point, 5 runs (6 atoms): from 8 s (448 k-points, light settings) to 11 s (448 k-points, spin-polarised, light settings) on 4 vCPUs (AMD EPYC), summing to 49 s.", "r²SCAN relaxation (6 atoms, 448 k-points, 6 steps): 10 s on 4 vCPUs (AMD EPYC).", "r²SCAN relaxation (6 atoms, 972 k-points, 4 steps): 9 s on 16 vCPUs (AMD EPYC).", "r²SCAN single point with band energies (6 atoms, 525 k-points, bands at 231 k-points): 18 s on 4 vCPUs (AMD EPYC).", "Together these used 8.5 vCPU-minutes."]}}